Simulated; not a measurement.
{"formula": "Sr8InGa2", "space_group": "Imm2", "property": "Bader charges", "method": {"name": "r²SCAN, with Bader's analysis of the density", "program": "our DFT code", "known_error": "In our tests on over 100 crystals, our DFT code's and VASP's mean charges of an element differed by 0.01 e in the median, and by about 0.3 e at most, in perchlorates, where our DFT code's match a calculation with all the electrons."}, "notes": ["Sites are numbered by element in the order of the structure's list, and are given only where an element's atoms differ by 0.05 e or more.", "A Bader charge is not an oxidation state: in a salt it's usually smaller, and in an alloy it also counts how the atoms share the space.", "Our own script averages the atoms' charges, and gives any maximum of the density on a bond between two like atoms of a non-metal or metalloid to those atoms.", "Electrons between the atoms, as in an electride, count as an atom's unless the density has a maximum there."], "caution": "The crystal's structure or ground state is in some doubt; see the notes after the results.", "values": {"mean_charges_e": {"Sr": 1.08, "In": -2.91, "Ga": -2.88}, "charges_of_unlike_sites_e": {"Sr1": 1.07, "Sr2": 1.17, "Sr3": 1.15, "Sr4": 1.05, "Sr5": 1.01}, "mean_basin_volumes_Å3": {"Sr": 27.9, "In": 70.9, "Ga": 68.8}}, "structure": {"cell": {"a": 5.759, "b": 18.882, "c": 7.941}, "sites": [["Sr", "2a", 0, 0, 0], ["Sr", "2b", 0, 0.5, 0.1985], ["Sr", "4d", 0, 0.1561, 0.6319], ["Sr", "4d", 0, 0.2119, 0.0921], ["Sr", "4d", 0, 0.3983, 0.7741], ["In", "2a", 0, 0, 0.4168], ["Ga", "4d", 0, 0.342, 0.3838]], "relaxed_in": "r²SCAN", "starting_structure": "a calculated one from the Alexandria database"}, "ground_state": {"method": "r²SCAN", "program": "our DFT code", "energy_above_hull_meV_per_atom": 20, "magnetic_order": "ferromagnetic", "kind_of_order_is_decided_in_this_method": false}, "notes_on_the_results": {"notes": ["The remaining notes are on the crystal's structure and ground state.", "DFT often gives a metal weak moments that the real one lacks, so this one's may not be real."]}, "run_times": {"this_property": ["Our DFT code, r²SCAN single point with Bader charges (11 atoms, 240 k-points, spin-polarised): 2.0 min on 16 vCPUs (AMD EPYC)."]}}